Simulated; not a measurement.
{"formula": "TbFe(CN)6·4H2O", "space_group": "Cmcm", "property": "lattice thermal conductivity", "of": {"temperature_K": 300}, "method": {"name": "the phonons' Boltzmann equation with three-phonon, four-phonon and isotope scattering but none by spins, and wave-like tunnelling between branches, on forces from r²SCAN+rVV10", "program": "Our DFT code, phono3py 4.13 and FourPhonon 1.3, with our own scripts for the force constants", "known_error": "In our tests near 300 K, some in PBEsol, crystals that were too anharmonic for this method or had imaginary modes came out at 0.3 to 4 times the measured value."}, "notes": ["The crystal is taken as perfectly ordered, and any mixing of its elements on one kind of site, as in a solid solution, would usually lower the conductivity, and greatly if their masses differ widely.", "The forces are those of the antiferromagnetic state that was calculated, at 0 K. Heat that the spins carry is left out, and so is their scattering of phonons. That scattering would lower the lattice's part, above all where the spins are disordered. In our test at 300 K, MnF₂, MnO and MnTe, and NiO and Fe₂O₃ with a U, came out at 0.7 to 1.4 times their measured conductivities, but Cr₂O₃ at 3.4 times.", "An element's sites are numbered in the order in which the structure lists them.", "Wavevectors q are in the reciprocal axes of the conventional cell.", "Our tests of these vibrations against measurement had no crystal with a partly filled 4f shell in the core.", "The remaining notes are on the crystal's structure and ground state.", "Tb is calculated as trivalent, with its 4f electrons held in the core, so their moment and levels are left out. Its PAW file is pslibrary's, regenerated with an added f projector that was set by agreement with VASP.", "Tb's filled 4f level can really lie above the anions' bands, and narrow the gap greatly.", "Without a U, the gap in r²SCAN+rVV10 of a compound with moments on an open d shell can be several times too narrow.", "r²SCAN+rVV10 can choose the wrong magnetic order, or give one to a crystal that really has none."], "caution": "Some of these results are doubtful; see the notes after them.", "structure": {"cell": {"a": 7.35, "b": 12.605, "c": 13.34}, "sites": [["Tb", "4c", 0, 0.3208, 0.25], ["Fe", "4a", 0, 0, 0], ["C", "8f", 0, 0.1387, 0.0544], ["C", "16h", 0.186, 0.0461, 0.589], ["O", "8f", 0, 0.3466, 0.6028], ["O", "8g", 0.2466, 0.7094, 0.25], ["N", "8f", 0, 0.2233, 0.0893], ["N", "16h", 0.1988, 0.4244, 0.1415], ["H", "8f", 0, 0.3158, 0.5358], ["H", "8f", 0, 0.4228, 0.5943], ["H", "16h", 0.1731, 0.3079, 0.691]], "relaxed_in": "r²SCAN+rVV10", "starting_structure": "a calculated one from the Open Quantum Materials Database"}, "values": {"conductivity_W_per_m_K": null}, "ground_state": {"method": "r²SCAN+rVV10", "program": "our DFT code", "energy_above_hull_meV_per_atom": 261, "magnetic_order_without_4f_moments": "antiferromagnetic", "kind_of_order_is_decided_in_this_method": false}, "notes_on_the_results": {"notes": ["The conductivity isn't settled, since the calculation gives its phonons a mean width of 74.2% of their frequencies, counting none as over 100%, which is too wide for the method, whose limit is 8%. That width may be the method's error, since the crystal has stiff bonds, with phonons up to 3748 cm⁻¹, and where such bonds swing, as in a molecular ion, this method can overstate four-phonon scattering. Without four-phonon scattering, whose calculated rates are unsure once they are so high, the mean width would be 6.9%. The fitted force constants give no imaginary phonon.", "The solution itself came to 1.29 W/(m K), as a mean over directions. That and the figures below may be far off, and count as no values. In our tests, crystals that were too anharmonic mostly came out at 0.4 to 0.9 times their measured conductivities, but CuI at 4 times. The force constants were fitted to the forces in 36 randomly displaced supercells, with Born charges found by perturbation theory in our DFT code with PBEsol+U, on the crystal as relaxed in that, with a U of 3.5 eV on Fe.", "By direction, the solution came to 0.78 W/(m K) along a, 1.64 along b and 1.46 along c.", "The heat capacity is 2.11 MJ/(m³ K). In displacements as large as classical thermal motion's, the cubic forces are 18% of the harmonic ones. The strongest bonds set that figure, which says little of a loosely held atom. Over all the modes, most of which carry little heat, the phonons' widths are on average 74.2% of their frequencies, and would be 6.9% without four-phonon scattering. Four-phonon collisions make 76% of the scattering of those that carry the heat.", "Half of the heat is carried by phonons below 48 cm⁻¹, and nine tenths below 220, in a spectrum that reaches 3748 and whose widest gap runs from 2216 to 3438. Half is carried by free paths of over 0.33 nm, in modes that hold 0.63% of the heat capacity. Half is carried by phonons that are faster than 1.7 km/s, and half by those that live longer than 0.23 ps. These medians follow whichever modes still carry the heat, so more scattering can raise them. Those figures are of the mean over directions. In the worst one, half of the heat is carried by modes that hold 0.66% of the heat capacity, and the carriers' velocities have a median component that way of 1.3 km/s, and their lifetimes a median of 0.15 ps. In the best, those are 0.26%, 1.2 km/s and 0.19 ps.", "By frequency, in steps of 50 cm⁻¹ from zero, the shares of the heat are 51, 14, 8, 15, 8 and 1%, with 4% above 300. By branch, counted from the lowest at each wavevector, the first 6 carry 14, 21, 16, 1, 1 and 2%, and the other 150 together 45%.", "These are the 8 modes with the largest shares of the heat on this mesh of 90 wavevectors, each with its number of equivalent wavevectors, its frequency, speed and lifetime, and their joint share: branch 2 at q = (0, 0, 1/3), ×2, 26 cm⁻¹, 2.6 km/s, 1.9 ps, 14.2%; branch 3 at q = (1/5, 0, 0), ×2, 40 cm⁻¹, 3.3 km/s, 0.86 ps, 10.5%; branch 1 at q = (0, 1/3, 1/3), ×4, 22 cm⁻¹, 1.8 km/s, 1.00 ps, 5.8%; branch 1 at q = (0, 1/3, 0), ×2, 23 cm⁻¹, 2.5 km/s, 0.46 ps, 3.0%; branch 10 at q = (0, 0, 1/3), ×2, 74 cm⁻¹, 2.9 km/s, 0.47 ps, 2.4%; branch 1 at q = (0, 0, 1/3), ×2, 18 cm⁻¹, 2.4 km/s, 0.35 ps, 2.2%; branch 2 at q = (0, 1/3, 0), ×2, 27 cm⁻¹, 2.5 km/s, 0.30 ps, 2.0%; branch 3 at q = (1/5, 1/3, 1/3), ×8, 42 cm⁻¹, 1.7 km/s, 0.26 ps, 1.8%. The modes nearest Γ also stand for the longer waves that the mesh misses, so their shares, and those of the lowest frequencies, depend on the mesh. The four-phonon rates are sampled at random, so the lifetime and share of a mode that is scattered mostly that way can be far off.", "It would be 22% higher without four-phonon scattering, the same with one isotope of each element, and the same by relaxation times, which treat every collision as resisting the flow. Tunnelling between modes gives 98% of it, or 1.3 W/(m K), which is left out of the shares of the heat above. In grains of 100 nm, whose walls scatter every phonon, it is 1.29 W/(m K), or 100% as much. That includes 1.3 W/(m K) of tunnelling, which was calculated again with the walls' scattering added to the modes' widths. Of the heat in those grains, tunnelling aside, half is carried below 50 cm⁻¹ and nine tenths below 221, and the lowest three branches carry 50%. With tunnelling, the conductivity within such a grain is 0.78 W/(m K) along a, 1.64 along b and 1.46 along c. Tunnelling isn't calculated again for the mean values without four-phonon scattering and with one isotope of each element, but is held at 1.3 W/(m K).", "By the fitted force constants, the lowest optical mode at Γ is 43 cm⁻¹, with 40% of its kinetic energy on N (25% on N2 and 15% on N1), 31% on O (26% on O2), 14% on Tb and 12% on C; and the lowest mode of the waves that double the cell, at q = (0, 0, 1/2), is 28 cm⁻¹, moving the atoms mostly along a, with 28% of its kinetic energy on Tb, 27% on N (17% on N2), 19% on O (12% on O2) and 15% on C. Under 40 cm⁻¹ the fit can be off by tens of cm⁻¹, and can hide a weak instability. A mode can be low because its atoms are heavy, so these shares needn't show which atom is held most loosely.", "At 300 K its phonons are strongly damped. Heat then also shifts their frequencies, which is left out, and can change the value by a third or more. The widths and the four-phonon share may be too high, and the conductivity too low, since the crystal has stiff bonds, with phonons up to 3748 cm⁻¹, and where such bonds swing, as in a molecular ion, this method can overstate four-phonon scattering. The 4f levels of Tb, which scatter phonons and hold heat in a real crystal, are left out. Hydrogen's zero-point motion is large, and its effect on the force constants is left out. In our test, r²SCAN gave LiH 1.5 times its measured conductivity, and NaH 3 times a pressed pellet's.", "In its harmonic spectrum, by frozen waves, a mode at Γ or on the zone's boundary is too soft, beside the calculation's noise, to be sure of its frequency or that it's real.", "The remaining notes are on the crystal's structure and ground state.", "The magnetic order is undecided, since the lowest states are too close to rank with confidence.", "The gap depends on the order: in r²SCAN+rVV10 and on the same k-points, another state, with a net moment of 1.0 μB per formula unit, has a gap that is 0.12 eV narrower."]}, "run_times": {"this_property": ["Drawing of randomly displaced supercells: 5 s on 4 vCPUs (AMD EPYC).", "Our DFT code, r²SCAN+rVV10 single point, 40 runs (spin-polarised): from 66 s (156 atoms, 6 k-points) to 23 min (260 atoms, 2×2×2 k-mesh) on 16 vCPUs, summing to 3.2 h.", "Our DFT code, PBEsol+U single point, 2 runs (52 atoms, 18 k-points, spin-polarised): 21 to 41 s each on 16 vCPUs.", "Our DFT code, PBEsol+U search for the lowest filling of the orbitals (52 atoms, 4 k-points, spin-polarised, light settings): 2.9 min on 4 vCPUs (Intel Xeon).", "Our DFT code, PBEsol+U relaxation, 2 runs (52 atoms, spin-polarised): 3.2 min (75 k-points, 2 steps) and 7.3 min (18 k-points, 12 steps) on 16 vCPUs (Intel Xeon).", "Our DFT code, PBEsol+U single point with band energies, 2 runs (52 atoms, 75 k-points, spin-polarised): 1.8 min (bands at 26 k-points) and 2.0 min (bands at 59 k-points) on 16 vCPUs (Intel Xeon).", "Our DFT code, PBEsol+U DFPT permittivity and Born charges with their ground state (52 atoms, 32 k-points, 32-point k-mesh for the field's response in a reduced basis, spin-polarised): 9.1 min on 16 vCPUs (Intel Xeon).", "phono3py and FourPhonon, phonon Boltzmann transport with three-phonon scattering and randomly sampled four-phonon processes, after a fit of force constants to given forces (52 atoms, 90 three-phonon q-points): 14 min on 16 vCPUs (AMD EPYC).", "Together these used 61 vCPU-hours."]}}